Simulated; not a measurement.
{"formula": "C9H7BN10", "space_group": "P-1", "property": "band gap", "method": {"name": "HSE06, without phonons or spin–orbit coupling, but for the values that name the coupling", "program": "dft", "known_error": ""}, "notes": ["HSE06's band edges were sought on its k-mesh, at points where the ground state's bands lie at or near their edges, and where its own levels pointed to a narrower gap. So a place that symmetry doesn't fix is usually taken from those bands, and is only rough.", "Coordinates of k are in the reciprocal axes of the conventional cell."], "values": {"band_gap_eV": 3.51, "gap_type": "indirect", "valence_top_at": "near k = (0.36, −0.04, 0.01)", "conduction_bottom_at": "zone-boundary point k = (0, 0.5, −0.5)", "least_direct_gap_eV": 3.56, "least_direct_gap_at": "near k = (0.3, 0.08, −0.21)", "band_gap_with_spin_orbit_eV": 3.51}, "structure": {"cell": {"a": 7.05, "b": 8.084, "c": 11.448, "alpha": 104.58, "beta": 96.15, "gamma": 112.56}, "sites": [["C", "2i", 0.2218, 0.4037, 0.1055], ["C", "2i", 0.2286, 0.2269, 0.0677], ["C", "2i", 0.2326, 0.5018, 0.0228], ["C", "2i", 0.2432, 0.1487, 0.9494], ["C", "2i", 0.2467, 0.4264, 0.9003], ["C", "2i", 0.2507, 0.246, 0.8626], ["C", "2i", 0.2549, 0.5254, 0.8148], ["C", "2i", 0.2694, 0.4484, 0.6968], ["C", "2i", 0.2715, 0.2713, 0.664], ["H", "2i", 0.2098, 0.4624, 0.1991], ["H", "2i", 0.223, 0.1496, 0.1329], ["H", "2i", 0.2274, 0.6381, 0.0488], ["H", "2i", 0.2479, 0.0127, 0.9234], ["H", "2i", 0.2507, 0.6622, 0.8427], ["H", "2i", 0.2805, 0.5208, 0.6284], ["H", "2i", 0.2825, 0.2061, 0.5719], ["B", "2i", 0.2535, 0.9643, 0.6919], ["N", "2i", 0.0606, 0.8153, 0.7137], ["N", "2i", 0.1169, 0.2248, 0.3396], ["N", "2i", 0.2095, 0.8654, 0.2435], ["N", "2i", 0.2463, 0.6478, 0.4277], ["N", "2i", 0.2508, 0.7819, 0.4927], ["N", "2i", 0.2547, 0.9296, 0.5542], ["N", "2i", 0.2602, 0.1713, 0.7418], ["N", "2i", 0.2899, 0.2739, 0.3835], ["N", "2i", 0.3806, 0.9485, 0.2417], ["N", "2i", 0.4432, 0.9573, 0.7664]], "relaxed_in": "r²SCAN+rVV10", "starting_structure": "a measured one from the Crystallography Open Database"}, "ground_state": {"method": "r²SCAN+rVV10", "program": "dft", "energy_above_hull_meV_per_atom": 383, "band_gap_eV": 2.73, "magnetic_order": "none"}, "notes_on_the_results": {"notes": ["Spin–orbit coupling doesn't change the gap in r²SCAN on this structure, and so is taken not to change HSE06's.", "The remaining notes are on the crystal's structure and ground state.", "Its volume ends 5% smaller than in the measured structure from which it began. The calculation leaves out thermal and zero-point expansion."]}, "run_times": {"this_property": ["HSE06 single point with band energies (54 atoms, 18 k-points, bands at 8 k-points): 30 s on 32 vCPUs (AMD EPYC).", "r²SCAN single point, 2 runs (54 atoms): 6 s (18 k-points) and 15 s (90 k-points) on 16 vCPUs (AMD EPYC).", "r²SCAN single point with band energies, 3 runs (54 atoms, 18 k-points): from 7 s (bands at 15 k-points) to 29 s (bands at 53 k-points) on 16 vCPUs, summing to 62 s.", "r²SCAN+SOC single point with band energies (54 atoms, 18 k-points, with a search for the band edges over many further k-points): 36 s on 16 vCPUs (AMD EPYC).", "Together these used 48 vCPU-minutes.", "Of these, the runs added for a study of the band edges with spin–orbit coupling (methods run: r²SCAN, r²SCAN+SOC) used 32 vCPU-minutes.", "A calculation may also rest on runs that weren't added for it."]}}